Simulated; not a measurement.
{"formula": "La2Hf2O7", "space_group": "Fd-3m", "property": "the optical frequencies, with the atoms that move in each", "method": {"name": "lattice dynamics at Γ, starting from the crystal as relaxed in PBE", "program": "our DFT code", "run_in": "PBE", "as_run": ["Our DFT code calculated the vibrations at Γ by perturbation theory in PBE, for the relaxed crystal."], "in_general": "The harmonic frequencies at the zone centre of the primitive cell are calculated in the ground state's own method and magnetic order, for a metal or an insulator. They leave out the longitudinal shift, anharmonicity and the rest of the zone, so they can't show that a crystal is stable. Against 15 or more crystals' measurements, r²SCAN's and HSE06's highest frequency was typically 2 or 3% off, more if soft. Our DFT code gives the force constants, or VASP the forces on displaced atoms, from which our own scripts take them. The scripts impose the crystal's symmetry and the acoustic sum rule, and find the modes."}, "notes": ["Our DFT code calculated the vibrations at Γ by perturbation theory in PBE, for the relaxed crystal."], "structure": {"origin_choice": 2, "cell": {"a": 10.832}, "sites": [["La", "16c", 0, 0, 0], ["Hf", "16d", 0.5, 0.5, 0.5], ["O", "8a", 0.125, 0.125, 0.125], ["O", "48f", 0.4196, 0.125, 0.125]], "relaxed_in": "PBE", "starting_structure": "a calculated one from the Materials Project"}, "values": {"lowest_optical_vibration_at_Γ_in_cm⁻¹": 40, "highest_vibration_at_Γ_without_the_longitudinal_shift_in_cm⁻¹": 728}, "notes_on_the_results": {"notes": ["Optical vibrations at Γ in cm⁻¹, each with the element that has the largest share of its kinetic energy: 40 (×3, 99% La), 79 (×3, 49% La), 84 (×2, 75% La), 97 (×3, 96% Hf), 116 (×2, 52% O), 127 (×3, 83% La), 158 (×3, 63% Hf), 194 (92% Hf), 221 (×3, 98% O), 232 (×3, 100% O), 252 (82% La), 264 (×3, 98% O), 273 (×3, 53% O), 286 (×3, 100% O), 298 (×2, 100% O), 304 (×2, 48% O), 339 (×3, 93% O), 344 (85% O), 373 (×3, 100% O), 470 (100% O), 474 (×3, 96% O), 494 (×3, 100% O), 541 (×3, 99% O), 555 (×3, 100% O), 728 (×3, 100% O). In a polar crystal these are the transverse frequencies.", "Each element's frequency in cm⁻¹, if one of its atoms moved in every primitive cell, all in step, with the other atoms held, as a root mean square over sites and directions: La 137, Hf 165 and O 409. The root mean square of all the frequencies at Γ, with the three acoustic ones as zero, is 339 cm⁻¹."]}, "run_times": {"this_calculation": ["Our DFT code, PBE DFPT Γ-point phonons with their ground state (22 atoms, 3×3×3 k-mesh): 2.5 min on 16 vCPUs (Intel Xeon)."]}}